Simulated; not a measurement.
{"formula": "BaO2", "space_group": "C2/c", "property": "point defect", "of": {"defect": "O vacancy"}, "method": {"name": "r²SCAN supercell at one k-point, searched from several starting structures in PBEsol, corrected for its size, and set against HSE06's band edges", "program": "VASP 6.6.1, with our DFT code for the band edges and the permittivity, and pydefect 0.10.1 for the correction", "known_error": "Seven anion vacancies' levels were 0.6 eV from measured ones on average; formation energies were 0.5 eV off for Schottky and Frenkel pairs, nearly all in halides, and a like calculation of neutral oxygen vacancies was 0.8 eV off."}, "notes": ["Charges from +2 to −2 were calculated, in a supercell of 54 atoms whose images lie 9.5 Å apart. There, at one mean-value k-point, away from Γ, VASP relaxed eight defect structures with PBEsol, and then, with r²SCAN, the best at each charge that the defect held. A relaxation stops, often at its first step in the second functional, once it is predicted to gain under 4 meV more in the first or 8 meV in the second, and that gain is counted. One that runs out of steps may have up to 50 meV left. The size correction (after Kumagai and Oba) uses a static permittivity of 13.2 to 19.2 by axis.", "The remaining notes are on the crystal's structure and ground state.", "The gap in r²SCAN is typically 20 to 30% too narrow, by our tests."], "caution": "Some of these results are doubtful; see the notes after them.", "structure": {"cell": {"a": 6.978, "b": 4.308, "c": 6.764, "beta": 101.95}, "sites": [["Ba", "4e", 0, 0.1712, 0.25], ["O", "8f", 0.1882, 0.371, 0.9433]], "relaxed_in": "r²SCAN", "starting_structure": "a calculated one from the Alexandria database"}, "values": {"host_band_gap_eV": 4.99, "stable_charges": [0], "further_charges_may_be_stable": true, "transition_levels": [], "formation_energy_with_fermi_level_at_valence_band_top_eV": {"0": 0.11}, "formation_energy_with_fermi_level_in_mid_gap_eV": 0.11, "growth_for_these_energies": {"chemical_potentials_from_elements_at_0_K_eV": {"O": -0.65}, "in_equilibrium_with": ["solid BaO from the Materials Project"]}}, "ground_state": {"method": "r²SCAN", "program": "our DFT code", "energy_above_hull_meV_per_atom": 32, "magnetic_order": "none"}, "notes_on_the_results": {"notes": ["Aligned by the mean electrostatic potential, HSE06's valence-band top lies 0.82 eV below r²SCAN's, and its conduction-band bottom 0.34 eV above r²SCAN's, whose gap is 3.83 eV with the supercell's settings. Unless it is said below, a deep level stays put while those edges move, so its depth changes by that edge's shift.", "At a charge of 0, its nearest O (at first 1.46 Å away) moves about 0.55 Å inwards. At a charge of −2, its nearest O (at first 1.46 Å away) moves about 0.55 Å inwards, and two O have formed a bond of 1.52 Å.", "By these energies the crystal can't form from O₂ at 1000 K and 1 bar (−1.10 eV for O), so the growth that needs the least of that gas is taken, whether or not it is the best.", "The following capture's numbers are only for information, and aren't settled, since the energy of one of its two charges isn't. At a charge of −2 the defect can capture a hole from the valence-band top, which frees 2.52 eV. The atoms then move, by 10.6 amu^½ Å in mass-weighted distance, and give 1.74 eV to phonons, so the emission peaks at 0.78 eV. Of that relaxation, 0.22 eV is the correction for the cell's size, mostly for the ions' polarisation beyond it. The motion and its forces are only those within the cell. By the forces that set off that motion, the phonons' mean energy is 12 meV, and so the Huang–Rhys factor is 151. That makes the band 0.33 eV wide at half its height in the cold, and 0.71 eV at 300 K. The two states' parabolas cross 0.09 eV up, which is the classical barrier to capture without light. Any error in HSE06's gap passes into these energies. This capture is at the level (−1/−2), 2.52 eV above the valence-band top and 2.47 eV below the conduction-band bottom. That isn't among the levels above, since the state at a charge of −1 misses being stable by 0.13 eV where it comes nearest. In that state, with one unpaired electron and 89% of the atoms' spin on two O, its nearest O (at first 1.46 Å away) moves about 0.45 Å inwards.", "At a charge of −2, but for the move of the conduction-band bottom to HSE06's, electrons are bound hardly more deeply than in the perfect crystal, if at all, and may lie on the host. So that charge isn't counted. Whether a charge more negative than 0 is stable isn't known, since that turns on an energy that this method can't give.", "These numbers aren't settled, and are only for information. With the Fermi level at the valence-band top, the formation energy came out at 2.88 eV at a charge of −1 and 5.41 eV at −2. Counted from the valence-band top, the runs put the level (0/−2) at 2.65 eV.", "HSE06 often makes so wide a gap too narrow, by a few tenths of an eV or, in the widest, by over 2 eV, so levels may lie further from one edge or both than is given, and one just inside the true gap may be missed. The edges' error also passes into the formation energies of charged states, and of those with a shallow or localised carrier.", "The remaining notes are on the crystal's structure and ground state.", "The crystal lies 32 meV per atom above another structure of this formula, a measured one (COD 9013413) in space group I4/mmm."]}, "run_times": {"this_property": ["Our DFT code, r²SCAN single point (6 atoms, 96 k-points): 5 s on 4 vCPUs (AMD EPYC).", "Our DFT code, HSE06 single point with band energies (6 atoms, 63 k-points, bands at 3 k-points): 26 s on 16 vCPUs (AMD EPYC).", "Our DFT code, r²SCAN single point with band energies (6 atoms, 196 k-points, bands at 4 k-points): 9 s on 4 vCPUs (AMD EPYC).", "Our DFT code, r²SCAN DFPT Γ-point phonons, permittivity and Born charges with their ground state (6 atoms, 96 k-points, further k-points of its own for the field's response): 13 s on 16 vCPUs (AMD EPYC).", "pydefect, finite-size charge corrections, 11 runs: 2 to 3 s each on 4 vCPUs, summing to 29 s.", "Its runs, timed or not, include those on the perfect crystal, and any on an element, but not those behind its hull of competing phases."]}}